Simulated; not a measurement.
{"formula": "YBiO3", "space_group": "R3c", "property": "point defect", "of": {"defect": "Sn on Bi's site"}, "method": {"name": "DD-RSH-CAM supercell at one k-point, with the atoms held where r²SCAN left them after a search in PBEsol, and corrected for its size", "program": "VASP 6.6.1, with our DFT code for the band gap and the permittivities, and pydefect 0.10.1 for the correction", "known_error": "Seventeen donors' levels were 0.19 eV from measured ones on average, but the six deeper than 0.1 eV were 0.4 off and the worst 1.7."}, "notes": ["Charges from +1 to −1 were calculated, in a supercell of 60 atoms whose images lie 10.5 Å apart. There, at one mean-value k-point, away from Γ, VASP relaxed nine defect structures with PBEsol, and then, with r²SCAN, the best at each charge that the defect held. A relaxation stops, often at its first step in the second functional, once it is predicted to gain under 4 meV more in the first or 8 meV in the second, and that gain is counted. One that runs out of steps may have up to 50 meV left. The size correction (after Kumagai and Oba) uses a static permittivity of 21 to 26 by axis.", "Only the nearest neighbours are listed, so longer bonds may be left out.", "In our tests on nine oxides of Zn, Cd or main-group metals, DD-RSH-CAM's gap was always wider than the measured one, by 0.7 eV on average. So this gap may be too wide, and levels may lie nearer one edge or both than is given.", "The remaining notes are on the crystal's structure and ground state.", "With spin–orbit coupling a gap in r²SCAN is usually too narrow, so it needn't be nearer the real one than the gap without."], "caution": "The crystal's structure or ground state is in some doubt; see the notes after the results.", "structure": {"cell": {"a": 6.055, "c": 15.025}, "sites": [["Y", "6a", 0, 0, 0], ["Bi", "6a", 0, 0, 0.2119], ["O", "18b", 0.0464, 0.2907, 0.1118]], "relaxed_in": "r²SCAN", "starting_structure": "a calculated one from the Materials Project"}, "values": {"host_band_gap_eV": 5.06, "stable_charges": [1, -1], "transition_levels": [{"charges": "+1/-1", "above_valence_band_eV": 2.8, "below_conduction_band_eV": 2.26}]}, "ground_state": {"method": "r²SCAN", "program": "our DFT code", "energy_above_hull_meV_per_atom": 65, "magnetic_order": "none"}, "notes_on_the_results": {"notes": ["VASP then ran DD-RSH-CAM on three of the defect's structures and on the perfect cell, with the atoms held. Those are the states that were stable in r²SCAN or might become so, and the hybrid hasn't tested any other charge. The valence-band top is the perfect cell's highest level, moved by r²SCAN's step from its k-point to the true top, and the gap of 5.1 eV is DD-RSH-CAM's by our DFT code. These values leave out spin–orbit coupling, which narrows the ground state's gap by 0.46 eV. DD-RSH-CAM's share of exact exchange falls from 100% at short range to 20% at long range, which is the inverse of the crystal's electronic permittivity, and is half way between at 0.4 Å.", "As the Fermi level rises through the gap, the defect's charge goes from +1 to −1. (+1/−1) lies 2.80 eV above the valence-band top and 2.26 eV below the conduction-band bottom. It takes more than one electron at once (negative U), and there the charge 0 lies 0.56 eV higher.", "Counting from the valence-band top, the study from r²SCAN's energies, in HSE06's gap of 4.3 eV, has (+1/−1) at 2.51 eV. That puts (+1/−1) 1.79 eV below HSE06's conduction-band bottom.", "At a charge of −1, it has 6 O at 2.25 to 2.78 Å, where Bi had 6 O at 2.22 to 2.64 Å. At a charge of +1, it has 6 O at 2.10 to 2.18 Å, where Bi had 6 O at 2.22 to 2.64 Å.", "The remaining notes are on the crystal's structure and ground state.", "Another structure of this formula, one built by analogy in space group C2/c, lies 14 meV per atom below the crystal.", "Without spin–orbit coupling, a wide gap in r²SCAN of an oxide of Bi is typically within about 10% of the measured edge of absorption."]}, "run_times": {"this_property": ["Our DFT code, r²SCAN DFPT permittivity and Born charges with their ground state (10 atoms, 4×4×4 k-mesh, further k-points of its own for the field's response): 30 s on 4 vCPUs (AMD EPYC).", "Our DFT code, RPA@r²SCAN dielectric matrix at one q-point with its ground state (10 atoms, 4 k-points, 663 empty bands, 150 eV screening cutoff): 12 s on 16 vCPUs (AMD EPYC).", "Our DFT code, DD-RSH-CAM single point (10 atoms, 3×3×3 k-mesh): 17 s on 16 vCPUs (AMD EPYC).", "Our DFT code, DD-RSH-CAM's screened stand-in single point with band energies (10 atoms, 3×3×3 k-mesh, bands at 4 k-points): 48 s on 16 vCPUs (AMD EPYC).", "Our DFT code, r²SCAN single point (10 atoms, 4×4×4 k-mesh): 9 s on 4 vCPUs (Intel Xeon Platinum 8488C).", "Our DFT code, HSE06 single point with band energies (10 atoms, 3×3×3 k-mesh, bands at 4 k-points): 24 s on 16 vCPUs (AMD EPYC).", "Our DFT code, r²SCAN single point with band energies (10 atoms, 5×5×5 k-mesh, bands at 4 k-points): 8 s on 4 vCPUs (AMD EPYC).", "Our DFT code, r²SCAN DFPT Γ-point phonons, permittivity and Born charges with their ground state (10 atoms, 4×4×4 k-mesh, further k-points of its own for the field's response): 20 s on 16 vCPUs (AMD EPYC).", "pydefect, finite-size charge corrections, 10 runs: 2 to 3 s each on 4 vCPUs (AMD EPYC), summing to 28 s.", "Its runs, timed or not, include those on the perfect crystal, and the semilocal search for the defect's structures."]}}